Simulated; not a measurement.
{"formula": "Ti2Sn(PO4)3", "space_group": "R-3c", "property": "magnetic ground state among collinear orders", "method": {"name": "r²SCAN+U (U = 1.4 eV on Ti)", "program": "dft", "known_error": "On oxides and halides with a U in our tests, it told rightly whether a magnet has a net moment or is an antiferromagnet in 158 of 184, missed measured ordered moments by 0.3 μB on average, and gave an order to 10 of 11 that really have none. Its competing phases and elements may have used one too. Put on one zero, their energies agreed within 0.13 meV per atom in nine of ten, but about one magnetic run in fifty ended in another state."}, "notes": ["The moments are spins alone, and a site's is that within a sphere whose radius is about 0.4 of its atom's shortest bond.", "The values with spin–orbit coupling rest on a further run, with no atom moved and the spins started along c. All the others leave it out.", "A U can give moments to a compound with one d electron that really has none, as it does the metal SrVO₃, and VO₂, whose ions really pair."], "caution": "Some of these results are doubtful; see the notes after them.", "values": {"magnetic_order": "ferromagnetic", "kind_of_order_is_decided_in_this_method": false, "net_moment_μB_per_formula_unit": 1.0, "magnetisation_T": 0.049, "site_moments_μB": {"Ti": 0.38}, "with_spin_orbit": {"sizes_of_spin_moments_μB": {"Ti": 0.38}, "net_spin_moment_μB_per_formula_unit": 1.0}, "without_it_on_the_same_k_points": {"sizes_of_spin_moments_μB": {"Ti": 0.38}, "net_spin_moment_μB_per_formula_unit": 1.0}, "list_of_orders": [{"order": "parallel spins", "energy_meV_per_magnetic_atom": 0}, {"order": "spins opposed in none of the Ti–Ti pairs at 4.53 Å and 2/3 at 5.03 Å", "energy_meV_per_magnetic_atom": 0.1}, {"order": "spins opposed in none of the Ti–Ti pairs at 4.53 Å and half at 5.03 Å", "energy_meV_per_magnetic_atom": 0.5}, {"order": "spins opposed in none of the Ti–Ti pairs at 4.53 Å and all at 5.03 Å", "energy_meV_per_magnetic_atom": 0.6}, {"order": "spins opposed in all of the Ti–Ti pairs at 4.53 Å and 2/3 at 5.03 Å", "energy_meV_per_magnetic_atom": 57}]}, "structure": {"cell": {"a": 8.596, "c": 22.45}, "sites": [["Ti", "12c", 0, 0, 0.149], ["Sn", "6b", 0, 0, 0], ["P", "18e", 0.2893, 0, 0.25], ["O", "36f", 0.0237, 0.2028, 0.1938], ["O", "36f", 0.0245, 0.19, 0.9112]], "relaxed_in": "r²SCAN+U (U = 1.4 eV on Ti)", "starting_structure": "a calculated one from the Materials Project"}, "ground_state": {"method": "r²SCAN+U", "program": "dft", "energy_above_hull_meV_per_atom": 24}, "notes_on_the_results": {"notes": ["By their coarse meshes of k-points, the list's energies can be several meV off.", "The magnetic order is undecided, since the lowest states are too close to rank with confidence. One of them has opposed spins and no net moment, and the values are for another.", "This is the lowest state found from 13 collinear starts. The list's distances and energies, per Ti, are from rougher runs with fewer k-points, on the structure relaxed from parallel spins. With the full k-points, and relaxed only where that promised a gain, the best other state lies 0.1 meV per Ti higher. The list leaves out further states, from +0.7 up.", "The electrons with a U may settle in several states, and this is the lowest that a search found in this cell."]}}